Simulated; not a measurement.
{"material": "amorphous SiO₂/largely crystalline HfO₂ with an oxide layer of 50% In and 50% Nb, at 10.9×10¹⁴ cations/cm²", "family": "thinner and thicker dipole layers between amorphous silica and largely crystalline hafnia", "design": {"dopant": "Nb", "codopant": "In", "share": 50, "cations": 12}, "added_cations_1e14_per_cm2": {"In": 5.44, "Nb": 5.44}, "method": "Learned potentials made this structure. NEP89 quenched the two films, and PET-MAD relaxed them, and then, with every mass set to 25 u, melted the middle of the stack at 5000 K, held it at 3200 K for 4.5 ps, cooled it to 1400 K in 9 ps and then to 100 K, and relaxed it. r²SCAN at 500 eV (PAW, Γ point, dipole correction) then relaxed it for up to 12 steps, towards 0.12 eV/Å. Atoms tagged 0 stayed where the potentials put them, and those tagged 2 moved as one body. The undoped stacks' and crystalline oxides' values were calculated beforehand in the DFT code, with the same PAW files. A threshold shift is the vacuum step of a blank, which is the same stack with a layer of HfO₂, less this stack's. The blank's layer has as many cations as this one. What HSE06 adds to the blank is taken from a blank with eight. No cell was tested for whether bonds still join the silica to the hafnia.", "check_against_measurements": "At this dose the method failed its check. With La, Al and Y, mean shifts from the blank were 0.37 V off, where predicting no shift gives 0.29, though the three came out in the measured order. From the stack with no layer, which wasn't the check's zero, they were 0.20 V off. The measured values were interpolated or scaled from other doses, and the other elements and quantities are unchecked at this one. No measured shift was compared for In. No measured shift was compared for Nb.", "limits": "There is no silicon channel, gate metal or fixed charge, and the layer was put at the interface by hand. The potentials have no explicit long-range electrostatics. PET-MAD's energies favour large dipoles more than r²SCAN's do, so it probably exaggerates differences between layers. The slab's free faces can set its gap. The melt's height is fixed by an assumed volume for each oxide, which the added thickness mostly repeats.", "note": "This is one small glass. Its step scatters from glass to glass by 0.6 to 1.2 V, depending on the layer, so only the mean of many is a prediction. A state's shares are as the DFT code divides it among the atoms, and another division would give other shares.", "zero_of_the_shifts": "The blank only adds HfO₂ to HfO₂, which should shift nothing, yet its vacuum step lies 0.41 ± 0.05 V from that of the stack with no layer, for an unknown cause. So the zero of these shifts is unsure by about that much, and those from the blank were mostly more negative than the measured ones. This layer's mean shift is negative from the blank and positive from the stack with no layer, so the calculation doesn't show which way it moves a threshold.", "threshold_shift_of_all_cells_V": {"mean": -0.185, "standard_error": 0.071, "cells": 127, "mean_from_the_stack_with_no_layer": 0.226}, "r2SCAN": {"vacuum_step_hafnia_less_silica_eV": -1.848, "slab_gap_eV": 3.082, "highest_filled_state_shares": {"O": 0.95, "Si": 0.03, "Hf": 0.0, "In": 0.01, "Nb": 0.0}, "lowest_empty_state_shares": {"O": 0.31, "Si": 0.0, "Hf": 0.02, "In": 0.04, "Nb": 0.63}, "threshold_shift_V": 0.764, "largest_force_left_eV_per_angstrom": 0.393, "dopants": {"In": {"effective_coordination_number": 4.83, "oxygen_bond_angstrom": 2.115, "share_of_its_oxygens_on_Si": 0.32, "share_of_its_oxygens_on_Hf": 0.32}, "Nb": {"effective_coordination_number": 4.93, "oxygen_bond_angstrom": 1.945, "share_of_its_oxygens_on_Si": 0.04, "share_of_its_oxygens_on_Hf": 0.48}}, "Si_O_Si_bridges": 44, "oxygens_on_one_Si": 8, "O_O_bonds": 0}, "structure_from_the_learned_potentials": {"cell_angstrom": [10.5, 10.5, 31.0], "elements": "O O O Si O O Si O O Si Si Si O O Si Si O Si O Si O Si Si Si O O Si O Si O O O Si Si O O Si O O Si O O Si O O O O O O O O O O Si O Si Si O O Si O O O O O O O O Si O O O O O O O Hf Hf Hf Hf Hf Hf O Hf O Hf O O O O Hf O Hf O O O Hf O O Hf O O O O O O Hf Hf O O O O Hf Hf O O O O O O O O O O Hf O O O O O Hf Hf Hf Hf O Hf O Hf O O O O O Hf O O O O O O In O O O O O O Nb O Nb O O O O O Nb Nb In O O O In O O Nb In In Nb O In", "tags": "100100001000001110111101111100100010100001000010111100110001100001110101211222212111111212221122221122111111212121212111212221212211222212121221111111111111111111111111111111111111", "positions_angstrom": [[1.026, 0.226, 12.851], [1.394, 6.51, 7.596], [8.62, 4.161, 5.338], [0.662, 7.101, 11.136], [8.257, 10.079, 8.878], [5.277, 7.773, 5.81], [3.845, 8.242, 6.378], [9.301, 0.424, 6.776], [4.93, 8.391, 10.31], [4.896, 7.31, 9.089], [1.675, 0.043, 8.964], [8.517, 4.153, 8.466], [9.757, 8.275, 7.51], [2.667, 0.768, 7.927], [7.647, 0.751, 9.937], [7.694, 4.769, 11.421], [6.242, 4.062, 11.537], [6.628, 7.547, 6.664], [4.242, 5.987, 9.78], [5.205, 3.395, 14.711], [4.455, 2.453, 10.39], [6.954, 9.838, 12.375], [4.367, 3.67, 6.381], [4.522, 8.442, 11.896], [8.842, 1.229, 10.917], [7.495, 6.381, 11.713], [8.531, 7.316, 12.518], [1.323, 8.513, 11.457], [2.022, 5.938, 6.213], [6.277, 7.185, 8.231], [6.612, 10.433, 10.929], [3.202, 4.806, 6.246], [3.911, 0.792, 6.916], [8.727, 9.536, 7.428], [6.722, 2.02, 9.412], [3.847, 7.892, 7.982], [1.97, 9.938, 11.844], [3.892, 2.138, 5.958], [4.679, 3.568, 7.97], [0.535, 7.675, 8.316], [0.061, 2.708, 6.507], [8.894, 7.677, 16.738], [7.195, 4.681, 6.009], [7.486, 8.92, 6.596], [1.434, 8.998, 8.56], [0.747, 5.16, 5.496], [8.371, 8.942, 12.266], [3.81, 9.864, 6.135], [10.432, 7.128, 9.703], [8.781, 4.124, 12.408], [8.345, 10.12, 15.685], [4.745, 2.715, 13.266], [7.202, 4.192, 7.546], [10.064, 4.243, 6.158], [6.079, 8.027, 16.006], [3.404, 5.851, 11.192], [5.148, 2.332, 8.899], [7.341, 6.294, 5.947], [0.371, 0.977, 8.763], [4.808, 3.33, 11.739], [2.188, 0.241, 10.455], [2.702, 7.331, 5.624], [9.688, 4.899, 7.609], [8.979, 2.593, 8.583], [5.714, 4.137, 5.531], [1.805, 5.977, 11.036], [3.618, 4.408, 11.805], [8.256, 4.752, 9.908], [9.943, 1.676, 7.631], [3.925, 6.979, 12.236], [5.21, 1.019, 7.912], [3.481, 9.599, 12.344], [10.06, 0.714, 25.662], [0.634, 7.971, 18.033], [6.507, 1.527, 21.857], [1.311, 3.108, 23.646], [3.063, 4.525, 24.127], [1.311, 1.862, 25.234], [8.317, 7.107, 25.237], [9.815, 5.552, 20.322], [6.563, 4.526, 24.126], [4.784, 2.975, 18.091], [10.113, 1.728, 21.732], [8.396, 8.229, 21.614], [2.995, 4.018, 17.443], [2.929, 0.215, 19.891], [10.034, 7.038, 21.767], [8.322, 8.356, 23.654], [1.204, 6.463, 20.107], [1.312, 5.635, 23.846], [10.064, 9.771, 24.14], [1.314, 8.357, 23.654], [1.413, 2.832, 21.55], [1.052, 1.643, 19.686], [10.067, 8.403, 25.616], [3.062, 8.405, 25.61], [8.312, 1.86, 25.232], [3.06, 3.158, 25.602], [6.365, 4.489, 18.042], [8.263, 2.816, 21.543], [10.061, 3.156, 25.607], [4.812, 0.387, 23.843], [10.036, 9.533, 21.989], [1.27, 9.591, 20.122], [6.52, 9.267, 21.949], [3.143, 4.232, 22.041], [4.676, 8.284, 21.554], [3.173, 5.677, 20.141], [4.814, 5.639, 23.839], [3.035, 9.547, 18.024], [6.56, 3.156, 25.598], [7.819, 6.468, 20.853], [3.06, 9.773, 24.136], [6.639, 0.275, 20.321], [3.067, 5.962, 25.655], [6.555, 4.096, 22.0], [8.314, 0.383, 23.848], [10.119, 4.264, 21.899], [8.245, 1.934, 16.898], [5.26, 6.58, 20.586], [3.062, 0.717, 25.658], [5.511, 1.791, 19.528], [1.31, 0.385, 23.849], [4.81, 3.113, 23.643], [6.562, 9.774, 24.135], [0.759, 9.911, 15.891], [6.564, 5.963, 25.654], [3.656, 8.097, 16.16], [8.318, 3.108, 23.646], [8.315, 5.636, 23.843], [9.979, 0.281, 20.244], [4.898, 2.99, 21.495], [4.811, 1.863, 25.228], [4.815, 7.109, 25.233], [10.063, 5.961, 25.659], [10.064, 4.522, 24.131], [9.621, 1.829, 14.516], [1.314, 7.108, 25.238], [3.052, 7.045, 21.669], [6.565, 8.405, 25.607], [3.086, 9.552, 21.913], [4.813, 8.361, 23.651], [6.56, 0.716, 25.656], [1.281, 8.072, 21.494], [0.61, 2.233, 16.85], [8.382, 3.995, 19.95], [8.283, 9.449, 20.048], [8.245, 7.116, 14.097], [1.837, 4.004, 19.964], [0.054, 4.417, 18.358], [10.291, 6.161, 17.081], [5.01, 2.361, 16.038], [6.288, 7.633, 18.458], [6.83, 3.228, 14.676], [4.524, 4.115, 19.812], [3.686, 6.576, 18.378], [4.812, 9.584, 19.871], [9.912, 0.776, 16.455], [3.158, 1.738, 18.437], [4.899, 8.747, 17.538], [3.159, 1.691, 21.325], [9.928, 0.164, 18.139], [7.193, 0.449, 13.511], [8.583, 6.055, 18.614], [4.555, 4.816, 15.041], [6.695, 6.042, 19.274], [1.581, 3.02, 18.268], [8.452, 3.778, 17.824], [10.045, 6.828, 12.26], [5.711, 10.324, 17.18], [8.27, 1.428, 19.983], [3.457, 5.898, 16.368], [5.839, 8.742, 12.798], [1.534, 6.702, 16.015], [1.765, 8.611, 16.832], [6.8, 1.151, 15.532], [9.614, 0.884, 12.707], [7.814, 8.288, 15.522], [9.12, 4.768, 16.063], [8.805, 3.754, 14.372]]}, "structure_after_r2SCAN": {"cell_angstrom": [10.5, 10.5, 31.0], "elements": "O O O Si O O Si O O Si Si Si O O Si Si O Si O Si O Si Si Si O O Si O Si O O O Si Si O O Si O O Si O O Si O O O O O O O O O O Si O Si Si O O Si O O O O O O O O Si O O O O O O O Hf Hf Hf Hf Hf Hf O Hf O Hf O O O O Hf O Hf O O O Hf O O Hf O O O O O O Hf Hf O O O O Hf Hf O O O O O O O O O O Hf O O O O O Hf Hf Hf Hf O Hf O Hf O O O O O Hf O O O O O O In O O O O O O Nb O Nb O O O O O Nb Nb In O O O In O O Nb In In Nb O In", "tags": "100100001000001110111101111100100010100001000010111100110001100001110101211222212111111212221122221122111111212121212111212221212211222212121221111111111111111111111111111111111111", "positions_angstrom": [[1.013, 0.009, 12.819], [1.394, 6.51, 7.596], [8.62, 4.161, 5.338], [0.762, 6.966, 11.133], [8.257, 10.079, 8.878], [5.277, 7.773, 5.81], [3.845, 8.242, 6.378], [9.301, 0.424, 6.776], [4.938, 8.388, 10.309], [4.896, 7.31, 9.089], [1.675, 0.043, 8.964], [8.517, 4.153, 8.466], [9.757, 8.275, 7.51], [2.667, 0.768, 7.927], [7.648, 0.775, 9.898], [7.846, 4.583, 11.444], [6.425, 3.827, 11.551], [6.628, 7.547, 6.664], [4.289, 5.971, 9.802], [5.617, 3.044, 14.587], [4.459, 2.418, 10.384], [7.088, 9.677, 12.194], [4.367, 3.67, 6.381], [4.566, 8.413, 11.902], [8.858, 1.236, 10.852], [7.575, 6.121, 11.937], [8.61, 7.245, 12.456], [1.5, 8.35, 11.396], [2.022, 5.938, 6.213], [6.277, 7.185, 8.231], [6.599, 10.476, 10.894], [3.202, 4.806, 6.246], [3.911, 0.792, 6.916], [8.727, 9.536, 7.428], [6.729, 2.046, 9.381], [3.847, 7.892, 7.982], [2.018, 9.816, 11.813], [3.892, 2.138, 5.958], [4.679, 3.568, 7.97], [0.535, 7.675, 8.316], [0.061, 2.708, 6.507], [9.312, 7.437, 16.63], [7.195, 4.681, 6.009], [7.486, 8.92, 6.596], [1.434, 8.998, 8.56], [0.747, 5.16, 5.496], [8.38, 8.719, 11.788], [3.81, 9.864, 6.135], [10.512, 7.053, 9.71], [9.049, 3.904, 12.275], [8.863, 9.879, 15.637], [4.964, 2.422, 13.198], [7.202, 4.192, 7.546], [10.064, 4.243, 6.158], [6.444, 7.001, 16.25], [3.505, 5.776, 11.239], [5.148, 2.332, 8.899], [7.341, 6.294, 5.947], [0.371, 0.977, 8.763], [4.951, 3.196, 11.746], [2.199, 0.186, 10.459], [2.702, 7.331, 5.624], [9.688, 4.899, 7.609], [8.979, 2.593, 8.583], [5.714, 4.137, 5.531], [1.888, 5.809, 11.106], [3.863, 4.374, 11.909], [8.288, 4.77, 9.903], [9.943, 1.676, 7.631], [3.988, 6.946, 12.258], [5.21, 1.019, 7.912], [3.527, 9.562, 12.364], [10.76, 0.23, 25.523], [1.187, 7.815, 17.798], [7.101, 1.054, 21.688], [2.011, 2.623, 23.507], [3.764, 4.04, 23.988], [2.011, 1.378, 25.095], [9.017, 6.622, 25.098], [10.786, 5.05, 20.117], [7.263, 4.042, 23.988], [5.415, 2.642, 17.982], [10.803, 1.272, 21.606], [9.126, 7.767, 21.466], [3.627, 3.794, 17.426], [3.632, -0.102, 19.62], [10.789, 6.594, 21.485], [9.022, 7.872, 23.516], [2.018, 6.251, 19.804], [2.013, 5.151, 23.708], [10.764, 9.287, 24.001], [2.015, 7.872, 23.515], [2.057, 2.408, 21.419], [1.672, 1.349, 19.495], [10.767, 7.919, 25.477], [3.762, 7.921, 25.471], [9.012, 1.376, 25.093], [3.761, 2.673, 25.463], [7.028, 4.206, 18.116], [8.967, 2.41, 21.386], [10.762, 2.672, 25.468], [5.512, -0.098, 23.704], [10.765, 9.074, 21.848], [1.993, 9.289, 19.971], [7.207, 8.799, 21.779], [3.811, 3.783, 21.905], [5.345, 7.851, 21.426], [3.855, 5.299, 19.993], [5.514, 5.155, 23.7], [3.648, 9.24, 17.796], [7.26, 2.672, 25.459], [8.422, 6.009, 20.843], [3.761, 9.289, 23.997], [7.304, -0.175, 20.171], [3.767, 5.478, 25.516], [7.256, 3.619, 21.8], [9.015, -0.101, 23.709], [10.825, 3.835, 21.836], [8.75, 1.669, 16.895], [5.867, 6.09, 20.477], [3.762, 0.232, 25.519], [6.148, 1.289, 19.267], [2.01, -0.1, 23.71], [5.51, 2.628, 23.504], [7.262, 9.29, 23.996], [1.305, 9.714, 15.674], [7.264, 5.478, 25.515], [4.16, 7.767, 15.958], [9.018, 2.623, 23.507], [9.015, 5.152, 23.704], [10.654, -0.125, 20.085], [5.548, 2.532, 21.374], [5.511, 1.378, 25.089], [5.516, 6.625, 25.094], [10.763, 5.477, 25.52], [10.764, 4.038, 23.992], [9.843, 1.661, 14.471], [2.014, 6.624, 25.099], [3.723, 6.598, 21.558], [7.265, 7.92, 25.468], [3.77, 9.079, 21.828], [5.514, 7.877, 23.512], [7.26, 0.232, 25.517], [2.01, 7.729, 21.32], [1.193, 1.952, 16.691], [9.43, 3.474, 19.77], [9.015, 9.027, 19.929], [8.324, 7.445, 14.049], [2.222, 3.763, 19.915], [0.818, 4.214, 18.004], [10.798, 5.994, 16.9], [5.561, 2.013, 15.934], [7.066, 7.476, 18.596], [7.239, 2.929, 14.428], [5.03, 3.61, 19.71], [4.49, 6.372, 18.24], [5.398, 9.156, 19.705], [10.431, 0.484, 16.294], [3.762, 1.442, 18.228], [5.403, 8.151, 17.478], [3.815, 1.27, 21.14], [10.524, -0.115, 17.977], [7.605, 0.131, 13.396], [9.379, 5.744, 18.62], [5.019, 4.47, 14.932], [7.42, 5.81, 19.229], [2.142, 2.73, 18.101], [9.08, 3.527, 17.693], [10.135, 6.734, 12.272], [6.484, 9.503, 16.723], [8.909, 0.996, 19.903], [4.004, 5.621, 16.219], [5.915, 8.714, 12.753], [2.068, 6.445, 15.865], [2.323, 8.388, 16.573], [7.448, 0.966, 15.377], [9.675, 0.793, 12.598], [7.96, 8.103, 15.766], [9.534, 4.62, 15.938], [9.192, 3.64, 14.246]]}, "run_times": ["melt and quench of 2 cells with the learned potential PET-MAD, 64 runs (180 atoms): 2,372 to 5,645 s each on 4 vCPUs (AMD EPYC, Intel Xeon).", "r²SCAN relaxation, 128 runs (180 atoms): 135 to 1,018 s each on 16 vCPUs (AMD EPYC, Intel Xeon).", "HSE06 single point, 4 runs (180 atoms): 771 to 895 s each on 16 vCPUs (AMD EPYC)."]}